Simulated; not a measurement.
{"formula": "LaYCu2O2Se2", "space_group": "P4mm", "property": "second-order optical susceptibility", "method": {"name": "r²SCAN perturbation theory to third order, for the electrons at low frequency with the ions held", "program": "The DFT code, with our own scripts for the figures over directions", "known_error": "In our tests on 17 crystals with gaps over 1.5 eV in r²SCAN, a main entry was typically 15% from the one measured with infrared light and at worst 3 times it, in NaNO₂, and small entries were far rougher."}, "notes": ["The response has local fields but no excitons, and keeps r²SCAN's own gap, which is about 1.7 eV on its k-mesh, though a mesh can miss the band edges.", "d is half of χ⁽²⁾, in Voigt's notation with x, y and z along a, b and c. Symmetry, and Kleinman's at low frequency, gives the entries that aren't listed, and all change sign in the inverted crystal.", "A powder's d is Kurtz and Perry's root mean square over orientations, which ignores phase matching. The largest d is a size, without its sign.", "Copper's filled 3d levels lie too high in r²SCAN, which often makes the gap far too narrow, so the electrons' response may be several times too large.", "The remaining notes are on the crystal's structure and ground state.", "r²SCAN binds monovalent Cu in oxides too weakly against divalent Cu and the metal, by about 0.1 eV for each Cu atom in our test against measurement. So it makes Cu₂O unstable against CuO and Cu, though the real one is stable.", "r²SCAN puts Cu's and Ag's filled d levels too high, so such a compound's gap is typically 0.6 to 1.1 eV too narrow, and can close."], "structure": {"cell": {"a": 3.966, "c": 8.777}, "sites": [["La", "1a", 0, 0, 0], ["Y", "1b", 0.5, 0.5, 0.2681], ["Cu", "2c", 0.5, 0, 0.6329], ["O", "2c", 0.5, 0, 0.1476], ["Se", "1a", 0, 0, 0.461], ["Se", "1b", 0.5, 0.5, 0.8084]], "relaxed_in": "r²SCAN", "starting_structure": "a calculated one from the Open Quantum Materials Database"}, "values": {"powder_d_pm_per_V": 4.42, "largest_d_with_pump_and_harmonic_polarised_alike_pm_per_V": 5.23, "light_polarised_for_that_d": "at θ = 54° from z, at any φ", "d_pm_per_V": {"d31": -4.42, "d33": -0.65}, "refractive_indices_for_light_polarised": {"across c": 2.74, "along c": 2.525}, "miller_ratio_pm_per_V": 0.019}, "ground_state": {"method": "r²SCAN", "program": "dft", "energy_above_hull_meV_per_atom": 19, "magnetic_order": "none"}, "notes_on_the_results": {"notes": ["Miller's ratio is the powder's d over the cube of the mean linear susceptibility. The run bounds its own numerical error at 0.07 pm/V in an entry of d."]}, "run_times": {"this_property": ["r²SCAN DFPT Raman tensors and χ⁽²⁾ with their ground state (8 atoms, 108 k-points, 405-point k-mesh for the density and further k-points of its own for the field's response): 3.5 min on 16 vCPUs (Intel Xeon)."]}}